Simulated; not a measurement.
{"formula": "Zr2Pd8Si", "space_group": "Immm", "property": "electric field gradients and quadrupole couplings", "method": {"name": "r²SCAN", "program": "our DFT code", "known_error": "In our tests on 74 crystals, 83 quadrupole couplings of various elements lay typically 10% from the measured ones, and within 25% four times in five, though small ones can be far off."}, "notes": ["The gradients are for atoms at rest. Vzz is the tensor's principal value of largest size. A coupling is the size of eQVzz/h, for the isotope's tabulated quadrupole moment Q (Stone, IAEA, INDC(NDS)-0833, 2021). A site's number counts its element's sites in the structure's order."], "caution": "Some of these results are doubtful; see the notes after them.", "structure": {"cell": {"a": 4.587, "b": 5.684, "c": 13.503}, "sites": [["Zr", "4i", 0, 0, 0.1883], ["Pd", "4g", 0, 0.254, 0], ["Pd", "4j", 0.5, 0, 0.3132], ["Pd", "8l", 0, 0.2576, 0.3687], ["Si", "2c", 0.5, 0.5, 0]], "relaxed_in": "r²SCAN", "starting_structure": "a calculated one from the Alexandria database"}, "values": {"sites": {"Zr": {"Vzz_1e21_V_per_m2": -4.04, "asymmetry": 0.72, "isotope": "91Zr", "quadrupole_coupling_size_MHz": 17.2, "highest_NQR_line_MHz": 4.77}, "Pd1": {"Vzz_1e21_V_per_m2": 2.83, "asymmetry": 0.52, "Vzz_axis": "along c", "isotope": "105Pd", "quadrupole_coupling_size_MHz": 45.1, "highest_NQR_line_MHz": 12.9}, "Pd2": {"Vzz_1e21_V_per_m2": 10.6, "asymmetry": 0.22, "Vzz_axis": "along b (towards a neighbouring Zr)", "isotope": "105Pd", "quadrupole_coupling_size_MHz": 169, "highest_NQR_line_MHz": 50.2}, "Pd3": {"Vzz_1e21_V_per_m2": 3.71, "asymmetry": 0.38, "Vzz_axis": "at 67° to its shortest bond (to Si)", "isotope": "105Pd", "quadrupole_coupling_size_MHz": 59.3, "highest_NQR_line_MHz": 17.3}, "Si": {"Vzz_1e21_V_per_m2": 3.83, "asymmetry": 0.59}}}, "ground_state": {"method": "r²SCAN", "program": "our DFT code", "energy_above_hull_meV_per_atom": 89, "magnetic_order": "none"}, "notes_on_the_results": {"notes": ["By Löwdin's projections, Pd1's d orbitals hold 9.33 electrons, and dxy + dx²−y² − (dxz + dyz)/2 − dz² is +0.03, with z along the axis of Vzz; Pd2's d orbitals hold 9.31 electrons, and dxy + dx²−y² − (dxz + dyz)/2 − dz² is +0.04, with z along the axis of Vzz; Pd3's d orbitals hold 9.28 electrons, and dxy + dx²−y² − (dxz + dyz)/2 − dz² is −0.04, with z along the axis of Vzz. These counts move charge from anions to cations, so they compare only between sites with like neighbours, and to about 0.03 electron. A positive imbalance makes Vzz more positive, but uneven p orbitals, which aren't counted, often outweigh it.", "The gradient at Pd1, Pd2 and Pd3 is what is left of large parts that cancel. In our repeats of gradients over 0.3 × 10²¹ V/m² that passed our other checks, our DFT code's and VASP's sizes differed by over a quarter at 3 of 36 sites of Pd and 12 of 55 of Pt.", "At Zr and Si, a coarser mesh of k-points may change the gradient by up to a quarter, or by 0.04 × 10²¹ V/m² where it is small."]}, "run_times": {"this_property": ["Our DFT code, r²SCAN single point with electric field gradients (11 atoms, 1,125 k-points): 16 s on 16 vCPUs (Intel Xeon).", "Our DFT code, r²SCAN single point with electric field gradients (11 atoms, 540 k-points): 44 s on 4 vCPUs (Intel Xeon).", "Our DFT code, r²SCAN single point (11 atoms, 540 k-points): 68 s on 4 vCPUs (Intel Xeon).", "Together these used 12 vCPU-minutes."]}}